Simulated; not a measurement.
{"formula": "LiZn2V3O8", "space_group": "C2/c", "property": "effective masses", "method": {"name": "r²SCAN+U without spin–orbit coupling or phonons, as the bare bands' conductivity masses, averaged over each edge's carriers at 300 K", "program": "The DFT code and BoltzTraP2 26.3.1"}, "notes": ["A carrier's mass is the harmonic mean over directions.", "The distance to the next band is the least at one k-point, among the states within 0.1 eV of the edge.", "The moments are held in their order, which a real crystal may have lost at 300 K. Another order, even of nearly the same energy, can halve or double a heavy mass.", "These masses can depend strongly on the U, and with the same U two codes differed by a quarter in one of our tests. Real carriers in such a crystal may hop as small polarons, which are left out.", "Coordinates of k are in the reciprocal axes of the conventional cell.", "The remaining notes are on the crystal's structure and ground state.", "In our tests on oxides, the gap in r²SCAN with a U missed measured ones by 0.5 eV on average, and was about as often too wide as too narrow.", "r²SCAN+U can choose the wrong magnetic order, or give one to a crystal that really has none."], "caution": "Some of these results are doubtful; see the notes after them.", "values": {"electron_mass_mₑ": 3.4, "electron_masses_by_direction_mₑ": {"at 4° from [10−1]": 2.4, "along b": 4.3, "at 4° from [101]": 4.4}, "electron_density_of_states_mass_mₑ": 4.2, "effective_density_of_conduction_states_at_300_K_per_cm3": 2.1e+20, "conduction_bottom_at": "zone-boundary point k = (0, 0, 0.5)", "distance_to_the_next_conduction_band_of_its_spin_eV": 0.06, "hole_mass_mₑ": 5.3, "hole_masses_by_direction_mₑ": {"along b": 4.2, "at 13° from a": 4.3, "at 13° from the normal to the ab plane": 11}, "hole_density_of_states_mass_mₑ": 6.4, "effective_density_of_valence_states_at_300_K_per_cm3": 4.1e+20, "valence_top_at": "zone-boundary point k = (0.5, 0.5, 0)", "distance_to_the_next_valence_band_of_its_spin_eV": 0.01}, "structure": {"cell": {"a": 10.148, "b": 5.897, "c": 10.09, "beta": 108.67}, "sites": [["Li", "4e", 0, 0.7445, 0.25], ["Zn", "8f", 0.0686, 0.25, 0.4397], ["V", "4c", 0.25, 0.25, 0], ["V", "8f", 0.2496, 0.4916, 0.2476], ["O", "8f", 0.1353, 0.2444, 0.1355], ["O", "8f", 0.1399, 0.0176, 0.8697], ["O", "8f", 0.1409, 0.2561, 0.6415], ["O", "8f", 0.1435, 0.4859, 0.8711]], "relaxed_in": "r²SCAN+U (U = 1 eV on V)", "starting_structure": "a calculated one from the Materials Project"}, "ground_state": {"method": "r²SCAN+U", "program": "dft", "energy_above_hull_meV_per_atom": 15, "magnetic_order": "antiferromagnetic", "kind_of_order_is_decided_in_this_method": false}, "notes_on_the_results": {"notes": ["The gap of these bands, 0.80 eV, is well under HSE06's, 2.04, but HSE06 can overstate the gaps of such compounds, so either may be the nearer.", "The remaining notes are on the crystal's structure and ground state.", "The crystal's relaxation began in space group P1 with 28 atoms in the primitive cell, and ended within 0.03 Å of the higher symmetry of space group C2/c.", "The magnetic order is undecided, since the lowest states are too close to rank with confidence.", "The gap depends on the order: in r²SCAN+U and on the same k-points, another state, with a net moment of 4.0 μB per formula unit, has a gap that is 0.13 eV narrower.", "Against the structure on which the magnetic orders were first compared, the lowest one's relaxation shifts atoms by up to 0.11 Å."], "on_the_method": {"known_error": "We have no test on magnets or on bands as narrow as its electrons' and holes', whose masses depend strongly on the functional and the U, and whose real carriers often hop as small polarons."}}, "run_times": {"this_property": ["r²SCAN+U single point with band energies, 5 runs (28 atoms, 168 k-points, spin-polarised): from 65 s (bands at 99 k-points) to 5.7 min (bands at 320 k-points) on 16 vCPUs, summing to 18 min.", "BoltzTraP2, band interpolation and Boltzmann transport (28 atoms, 16 bands, 432 irreducible k-points): 16 s on 4 vCPUs (AMD EPYC).", "Together these used 4.7 vCPU-hours."]}}